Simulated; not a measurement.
{"formula": "MgZr4(PO4)6", "space_group": "Pc", "property": "relaxed structure and formation energy", "method": {"name": "r²SCAN", "program": "dft", "known_error": "On oxides and halides in our tests, it missed measured formation enthalpies by 0.07 eV per atom and volumes by 1% on average. Its competing phases and elements may have used any of our builds. Put on one zero, their energies agreed within 0.13 meV per atom in nine of ten, but about one magnetic run in fifty ended in another state."}, "notes": ["The hull is built from a list of measured and predicted phases of these elements, in the same method. Most of those were relaxed by a learned potential and then loosely by DFT, which in a few left the potential's cell as it was.", "In our tests the cohesive energies of 22 transition metals missed by 0.4 eV per atom on average, and a compound carries its elements' errors in proportion.", "A label such as Zr1 counts that element's sites, in the structure's order.", "Our list of phases has no other structure of this formula, so none was compared.", "The relaxed crystal is itself among the listed phases, one from the Materials Project.", "The gap in r²SCAN is typically 20 to 30% too narrow, by our tests."], "structure": {"cell": {"a": 8.902, "b": 8.947, "c": 15.266, "beta": 125.21}, "sites": [["Mg", "2a", 0.0104, 0.0426, 0.0139], ["Zr", "2a", 0.109, 0.3052, 0.5655], ["Zr", "2a", 0.3315, 0.2669, 0.3006], ["Zr", "2a", 0.5934, 0.2217, 0.0628], ["Zr", "2a", 0.8222, 0.2259, 0.7857], ["P", "2a", 0.2154, 0.3708, 0.8239], ["P", "2a", 0.4254, -0.0022, 0.1723], ["P", "2a", 0.5047, 0.4986, 0.1887], ["P", "2a", 0.721, 0.1304, 0.5321], ["P", "2a", 0.9345, 0.3348, 0.0398], ["P", "2a", 0.9946, 0.139, 0.3292], ["O", "2a", 0.0242, 0.2538, 0.4125], ["O", "2a", 0.0624, 0.3313, 0.8377], ["O", "2a", 0.0987, 0.2429, 0.1307], ["O", "2a", 0.1573, 0.3197, 0.7123], ["O", "2a", 0.1628, 0.1388, 0.3253], ["O", "2a", 0.2345, 0.082, 0.6071], ["O", "2a", 0.242, 0.4589, 0.3319], ["O", "2a", 0.355, 0.3858, 0.6159], ["O", "2a", 0.3905, 0.2882, 0.9092], ["O", "2a", 0.4301, 0.0979, 0.2545], ["O", "2a", 0.4336, 0.0866, 0.0897], ["O", "2a", 0.4545, 0.4167, 0.2558], ["O", "2a", 0.5203, 0.3923, 0.1169], ["O", "2a", 0.5648, 0.2338, 0.4517], ["O", "2a", 0.5799, 0.1156, 0.7299], ["O", "2a", 0.6634, 0.0333, 0.0118], ["O", "2a", 0.6888, 0.4201, 0.7604], ["O", "2a", 0.7811, 0.3493, 0.0543], ["O", "2a", 0.7868, 0.1789, 0.6452], ["O", "2a", 0.8188, 0.17, 0.2198], ["O", "2a", 0.8856, 0.1421, 0.5228], ["O", "2a", 0.8749, 0.2329, 0.942], ["O", "2a", 0.9899, 0.511, 0.5255], ["O", "2a", 0.9747, 0.017, 0.8688]], "relaxed_in": "r²SCAN", "before_relaxation": {"source": "a calculated one from the Materials Project", "space_group": "Pc", "cell": {"a": 8.984, "b": 9.111, "c": 15.499, "beta": 125.11}, "sites": [["Mg", "2a", 0, 0.0286, 0], ["Zr", "2a", 0.1087, 0.305, 0.5662], ["Zr", "2a", 0.3349, 0.2767, 0.3008], ["Zr", "2a", 0.5956, 0.2221, 0.0625], ["Zr", "2a", 0.8202, 0.2228, 0.7843], ["P", "2a", 0.2186, 0.3621, 0.8248], ["P", "2a", 0.4248, 0.0002, 0.1747], ["P", "2a", 0.508, 0.4972, 0.1865], ["P", "2a", 0.7199, 0.1293, 0.5324], ["P", "2a", 0.9346, 0.3451, 0.0371], ["P", "2a", 0.9965, 0.1459, 0.3271], ["O", "2a", 0.0317, 0.2503, 0.4157], ["O", "2a", 0.0584, 0.3291, 0.833], ["O", "2a", 0.1048, 0.2854, 0.1397], ["O", "2a", 0.1599, 0.3185, 0.7125], ["O", "2a", 0.1647, 0.1445, 0.3238], ["O", "2a", 0.2334, 0.0779, 0.6045], ["O", "2a", 0.2633, 0.4719, 0.3401], ["O", "2a", 0.3508, 0.3928, 0.6168], ["O", "2a", 0.3826, 0.2689, 0.9074], ["O", "2a", 0.4178, 0.101, 0.2516], ["O", "2a", 0.448, 0.0875, 0.0982], ["O", "2a", 0.4753, 0.4118, 0.2593], ["O", "2a", 0.5201, 0.398, 0.1113], ["O", "2a", 0.5652, 0.2308, 0.4515], ["O", "2a", 0.5777, 0.1132, 0.7367], ["O", "2a", 0.6676, 0.0334, 0.0141], ["O", "2a", 0.6872, 0.4149, 0.7534], ["O", "2a", 0.7678, 0.3463, 0.0399], ["O", "2a", 0.7825, 0.1765, 0.6442], ["O", "2a", 0.8237, 0.1867, 0.2204], ["O", "2a", 0.8853, 0.1433, 0.5236], ["O", "2a", 0.9028, 0.2321, 0.95], ["O", "2a", 0.9661, 0.4991, 0.5115], ["O", "2a", 0.9665, 0.011, 0.8598]]}}, "values": {"formation_energy_eV_per_atom": -2.967, "energy_above_hull_meV_per_atom": 6, "cohesive_energy_eV_per_atom": 6.19, "band_gap_eV": 5.16, "gap_is_direct": false, "least_direct_gap_eV": 5.18, "density_g_per_cm3": 3.21, "volume_Å3_per_atom": 14.19, "magnetic_order": "none", "dimensions_of_bonding": 3, "is_polar": true, "nearest_neighbours_Å": {"P–O": 1.51, "Mg–O": 1.99, "Zr–O": 1.99}, "neighbours": {"Mg": "5 O (4 at 1.99 to 2.06 and 1 at 2.32 Å)", "Zr1, Zr2, Zr3 and Zr4": "6 O at 1.99 to 2.24 Å [ZrO₆ octahedron, uneven bonds, angles 73 to 106°]", "P1, P2, P3, P4, P5 and P6": "4 O at 1.51 to 1.57 Å", "O1, O2, O4, O5, O7, O8, O9, O10, O11, O12, O13, O14, O15, O16, O17, O18, O19, O20 and O23": "1 P at 1.51 to 1.54 Å and 1 Zr at 1.99 to 2.11 Å (P–O–Zr 142 to 174°)", "O3": "1 P at 1.55 Å, 1 Zr at 2.21 Å and 1 Mg at 2.32 Å", "O6, O21, O22 and O24": "1 P at 1.56 to 1.57 Å, 1 Mg at 1.99 to 2.06 Å and 1 Zr at 2.15 to 2.24 Å"}, "shortest_distances_of_other_pairs_Å": {"Mg–Zr": 3.21}, "lowest_mixture_of_other_formulas": [{"formula": "Zr2O(PO4)2", "space_group": "Cmce", "share_of_atoms": 0.557, "formation_energy_eV_per_atom": -3.089, "structure_is_from": "the Materials Project"}, {"formula": "ZrP2O7", "space_group": "P2_1/c", "share_of_atoms": 0.286, "formation_energy_eV_per_atom": -2.859, "structure_is_by_analogy": true}, {"formula": "Mg2P2O7", "space_group": "P2_1/c", "share_of_atoms": 0.157, "formation_energy_eV_per_atom": -2.772, "structure_is_from": "the Materials Project"}], "energy_above_that_mixture_meV_per_atom": 6}, "notes_on_the_results": {"notes": ["DFT reaches this structure both by itself and after a learned potential has taken the relaxation's first steps. No distortion of lower symmetry was looked for, except any that an order of spins or orbitals brings, so the crystal may be unstable against one.", "Through its 5 O, Mg shares edges with 2 Zr and 1 P, and corners with 1 Zr and 3 P. Through their 6 O, Zr1 and Zr4 each share an edge with 1 Mg, and corners with 6 P. Through its 6 O, Zr2 shares corners with 1 Mg and 6 P. Through its 6 O, Zr3 shares corners with 6 P. Through their 4 O, P1 and P3 each share corners with 4 Zr. Through their 4 O, P2, P4 and P6 each share corners with 1 Mg and 4 Zr. Through its 4 O, P5 shares an edge with 1 Mg, and corners with 4 Zr.", "The formation energy is relative to hcp Mg, ω-Zr (lower in r²SCAN than its usual form), black P (measured enthalpies usually start from red P or else from white P, which lies higher) and O₂ molecules.", "No moments survive from a start with parallel spins.", "The band gap is indirect, from the zone-boundary point k = (0.5, 0.5, 0) to the zone-boundary point k = (0, 0.5, 0). The least direct gap lies at Γ. Here k is in the reciprocal axes of the conventional cell."]}, "run_times": {"relaxation_and_ground_state": ["The learned potential PET-MAD, first guess at the structure, which DFT may not use (70 atoms): 43 s on 4 vCPUs (AMD EPYC).", "r²SCAN single point, 3 runs (70 atoms): from 28 s (12 k-points, spin-polarised) to 39 s (36 k-points) on 16 vCPUs (AMD EPYC), summing to 99 s.", "r²SCAN relaxation, 2 runs (70 atoms): 29 s (12 k-points, 5 steps) and 29 s (8 k-points, 7 steps) on 16 vCPUs (AMD EPYC).", "r²SCAN single point with band energies, 2 runs (70 atoms, 12 k-points): 1.9 min (bands at 70 k-points) and 2.0 min (bands at 50 k-points) on 16 vCPUs (AMD EPYC).", "Together these used 1.8 vCPU-hours."]}}